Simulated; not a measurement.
{"formula": "Sc2IrPd", "space_group": "P4/mmm", "property": "plasma frequency and Fermi velocity", "method": {"name": "r²SCAN", "program": "The DFT code and BoltzTraP2 26.3.1", "known_error": "In our tests on 28 metals, its plasma frequencies missed the measured ones by 13% in the median and were mostly too high, most of all in the magnets Fe and FeSn, at 1.7 and 2.6 times the measured."}, "notes": ["BoltzTraP2 interpolated the bands from 676 irreducible k-points. The sums over the Fermi surface are at 300 K, without spin–orbit coupling. The plasma frequency is Drude's, unscreened. All electrons are taken to have one mean free path λ, which isn't calculated. Correlations that make electrons heavier are left out."], "values": {"plasma_frequency_eV": 5.83, "rms_fermi_velocity_1e5_m_per_s": 7.38, "resistivity_times_mean_free_path_1e-16_ohm_m2": 10.9, "lowest_plasma_frequency_eV": 4.88, "highest_plasma_frequency_eV": 6.25, "resistivity_times_mean_free_path_along_best_axis_1e-16_ohm_m2": 9.44, "resistivity_times_mean_free_path_along_worst_axis_1e-16_ohm_m2": 15.7}, "structure": {"cell": {"a": 4.635, "c": 3.192}, "sites": [["Sc", "2e", 0, 0.5, 0.5], ["Ir", "1a", 0, 0, 0], ["Pd", "1c", 0.5, 0.5, 0]], "relaxed_in": "r²SCAN", "starting_structure": "a calculated one from the Open Quantum Materials Database"}, "ground_state": {"method": "r²SCAN", "program": "dft", "energy_above_hull_meV_per_atom": 12, "magnetic_order": "none"}, "notes_on_the_results": {"notes": ["The plasma frequency is 6.25 eV in the ab plane and 4.88 along c, with a root mean square of 5.83. On their own k-mesh, these sums have 0.41 states per eV and atom at the Fermi level.", "The resistivity times λ is 9.44 × 10⁻¹⁶ Ω m² in the ab plane and 15.7 along c, with a harmonic mean of 10.9.", "The remaining notes are on the crystal's structure and ground state.", "The crystal lies 12 meV per atom above another structure of this formula, one from the Materials Project in space group Fm-3m."]}, "run_times": {"this_property": ["r²SCAN single point with band energies, 5 runs (4 atoms, 648 k-points): from 9 s (bands at 110 k-points) to 14 s (bands at 676 k-points) on 4 vCPUs (AMD EPYC), summing to 58 s.", "BoltzTraP2, band interpolation and Boltzmann transport, 3 runs (4 atoms, 6 bands): from 9 s (272 irreducible k-points) to 12 s (676 irreducible k-points) on 4 vCPUs (AMD EPYC), summing to 31 s.", "Together these used 5.9 vCPU-minutes."]}}